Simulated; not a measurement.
{"formula": "SrTa4O11", "space_group": "P6_322", "property": "vacancy", "of": {"defect": "Sr vacancy", "charge": 0}, "method": {"name": "r²SCAN supercell, relaxed in a fixed cell", "program": "dft", "known_error": "In 25 pure metals the vacancy's energy was 0.3 eV from the measured one on average and up to 1.1 eV off, and five vacancies other than O's in compounds with a gap were 0.2 to 1.1 eV too low; no alloy or metallic compound was checked, and of magnetic compounds only two oxides, whose O vacancies were 0.3 and 0.9 eV too high."}, "notes": ["It is in a supercell of 96 atoms that repeats every 10.8 Å.", "In the compound the chemical potential of Sr is at most its element's, and wherever it is lower, the vacancy costs less by as much.", "Only the neutral defect was calculated, though in a crystal with a gap a charged one may cost less.", "The values leave out spin–orbit coupling.", "The remaining notes are on the crystal's structure and ground state.", "In a wide-gap oxide of Ti, V, Nb, Ta, Mo or W, the gap in r²SCAN is typically 0 to 15% below the measured edge of absorption, by our tests.", "With spin–orbit coupling a gap in r²SCAN is usually too narrow, so it needn't be nearer the real one than the gap without."], "caution": "Some of these results are doubtful; see the notes after them.", "values": {"formation_energy_with_its_atom_put_in_its_element_eV": 11.41, "element_as": "fcc Sr (space group Fm-3m, ferromagnetic in r²SCAN, unlike the real metal; the moments lower that metal by about 8 meV per Sr atom)", "change_of_net_moment_muB": 0.0}, "structure": {"cell": {"a": 6.263, "c": 12.356}, "sites": [["Sr", "2c", "1/3", "2/3", 0.25], ["Ta", "2d", "1/3", "2/3", 0.75], ["Ta", "6g", 0.6433, 0, 0], ["O", "4f", "1/3", "2/3", 0.0342], ["O", "6g", 0.2448, 0, 0], ["O", "12i", 0.0624, 0.4344, 0.6542]], "relaxed_in": "r²SCAN", "starting_structure": "a measured one from the Crystallography Open Database"}, "ground_state": {"method": "r²SCAN", "program": "dft", "energy_above_hull_meV_per_atom": 0, "magnetic_order": "none"}, "notes_on_the_results": {"notes": ["With no atom moved, it would take 12.17 eV in a run without spin, and perhaps far less with spin.", "Relaxing moves the nearest atoms: 8 O by between 0.50 Å inwards and 0.05 Å outwards. That counts only the distance from the site, and the whole move is up to 1.19 Å. The distances that shorten by 0.4 Å or more, to under 3.6 Å, are 1 O–O from 2.68 to 1.47 Å, 1 O–Ta from 3.96 to 3.08 Å, 1 O–Ta from 4.31 to 3.31 Å and 2 O–O from 3.86 to 3.01 Å.", "The crystal's gap in r²SCAN is 4.05 eV, and the vacancy leaves no level deep in it, and no free electrons or holes. Its empty levels lie down to about 0.1 eV under the conduction band.", "A learned potential (PET-OMat) gave DFT its first guess, and found no other low minimum by pushing the atoms around this vacancy. Four further starting structures for DFT had a new bond between two of the vacancy's anions. One of those gave the lowest form. Also relaxed: the same site from a starting structure with bonded anions, 0.07 eV higher (its largest move is O's 0.66 Å, its shortest new contact is O–O at 1.51 Å and its highest filled level lies about 0.6 eV above the valence band); the same site from its first guess, 0.25 eV higher (its largest move is O's 0.12 Å); the same site from a starting structure with bonded anions, 1.50 eV higher (its largest move is O's 1.79 Å, its shortest new contact is O–O at 1.46 Å and its highest filled level lies about 0.9 eV above the valence band); the same site from a starting structure with bonded anions, 3.19 eV higher."]}, "run_times": {"this_property": ["The learned potential PET-OMat, relaxations of a supercell with a vacancy (95 atoms, 1 defect position): 62 s on 16 vCPUs (Intel Xeon).", "r²SCAN relaxation in a fixed cell, 7 runs (2×2×2 k-mesh): from 38 s (95 atoms, 6 steps) to 2.2 min (95 atoms, spin-polarised, 10 steps) on 16 vCPUs (AMD EPYC), summing to 10 min.", "r²SCAN single point, 16 runs (95 atoms): from 14 s (2×2×2 k-mesh) to 1.9 min (3×3×3 k-mesh) on 16 vCPUs, summing to 17 min.", "r²SCAN single point, 2 runs (32 atoms): 20 s (24 k-points) and 34 s (81 k-points) on 4 vCPUs (AMD EPYC).", "Together these used 7.7 vCPU-hours.", "Its runs, timed or not, include those on the perfect crystal, but not any shared ones behind its element's energy."]}}